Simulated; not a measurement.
{"formula": "Ag2Cu3Cl8", "space_group": "P-1", "property": "band gap", "method": {"name": "HSE06, without phonons or spin–orbit coupling", "program": "dft", "known_error": "In our tests on 44 magnetic insulators of 3d metals, HSE06 missed the measured gap, mostly an edge of absorption, by 0.7 eV on average, and was usually too wide."}, "notes": ["Whether the gap is direct is judged in the zone of the magnetic cell, which is twice as large as the crystal's primitive cell and folds its bands.", "The remaining notes are on the crystal's structure and ground state.", "r²SCAN binds monovalent Cu in halides too weakly against divalent Cu and the metal, by 0.3 to 0.5 eV for each Cu atom in our tests against measurement. So it makes the real CuCl, CuBr and CuI unstable, and halides with less Cu too stable.", "r²SCAN can choose the wrong magnetic order, or give one to a crystal that really has none."], "structure": {"cell": {"a": 6.696, "b": 6.748, "c": 7.034, "alpha": 91.23, "beta": 91.91, "gamma": 113.72}, "sites": [["Ag", "2i", 0.4236, 0.7105, 0.1015], ["Cu", "1a", 0, 0, 0], ["Cu", "2i", 0.005, 0.7558, 0.5071], ["Cl", "2i", 0.204, 0.3365, 0.8923], ["Cl", "2i", 0.2211, 0.0862, 0.3942], ["Cl", "2i", 0.2294, 0.5886, 0.4189], ["Cl", "2i", 0.2351, 0.8755, 0.8627]], "relaxed_in": "r²SCAN", "starting_structure": "a calculated one from the Alexandria database"}, "values": {"band_gap_eV": 1.68, "gap_type": "indirect", "least_direct_gap_eV": 1.76, "sizes_of_the_largest_moments_within_atomic_spheres_μB": {"Cu": 0.66, "Cl": 0.14}}, "ground_state": {"method": "r²SCAN", "program": "dft", "energy_above_hull_meV_per_atom": 27, "band_gap_eV": 0.29, "magnetic_order": "antiferromagnetic"}, "notes_on_the_results": {"notes": ["The remaining notes are on the crystal's structure and ground state.", "The crystal's relaxation began in space group C2/m with 13 atoms in the primitive cell, and didn't keep that symmetry."]}, "run_times": {"this_property": ["HSE06 single point with band energies, 2 runs (26 atoms, 18 k-points, bands at 7 k-points, spin-polarised): 81 s to 2.2 min each on 32 vCPUs (Intel Xeon)."]}}